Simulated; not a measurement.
{"formula": "CsZnF3", "space_group": "P6_3/mmc", "property": "relaxed structure and formation energy", "method": {"name": "r²SCAN", "program": "dft", "known_error": "On oxides and halides in our tests, it missed measured formation enthalpies by 0.07 eV per atom and volumes by 1% on average. Its competing phases and elements may have used any of our builds. Put on one zero, their energies agreed within 0.13 meV per atom in nine of ten, but about one magnetic run in fifty ended in another state."}, "notes": ["A learned potential took the relaxation's first steps, and DFT finished it. No distortion of lower symmetry was looked for, except any that an order of spins or orbitals brings, so the crystal may be unstable against one.", "The hull is built from a list of measured and predicted phases of these elements, in the same method. Most of those were relaxed by a learned potential and then loosely by DFT, which in a few left the potential's cell as it was.", "The formation energy is relative to bcc Cs, hcp Zn and F₂ molecules.", "The gap of a halide in r²SCAN is typically 25 to 35% too narrow, by our tests."], "values": {"formation_energy_eV_per_atom": -2.775, "energy_above_hull_meV_per_atom": 18, "cohesive_energy_eV_per_atom": 3.73, "band_gap_eV": 5.7, "gap_is_direct": true, "least_direct_gap_eV": 5.7, "density_g_per_cm3": 4.73, "volume_Å3_per_atom": 17.94, "magnetic_order": "none", "dimensions_of_bonding": 3, "is_polar": false, "nearest_neighbours_Å": {"Zn–F": 2.04, "Cs–F": 3.14}, "neighbours": {"Cs": "12 F (6 at 3.14 and 6 at 3.35 Å) [CsF₁₂ anticuboctahedron]", "Zn": "6 F at 2.04 Å [ZnF₆ octahedron, angles 83 to 97°]", "F": "2 Zn at 2.04 Å (81° apart) and 4 Cs (2 at 3.14 and 2 at 3.35 Å)"}, "shortest_distances_of_other_pairs_Å": {"Zn–Zn": 2.64, "Cs–Zn": 3.85}, "lowest_mixture_of_other_formulas": [{"formula": "Cs4Zn3F10", "space_group": "Cmce", "share_of_atoms": 0.85, "formation_energy_eV_per_atom": -2.819, "structure_is_from": "the Materials Project"}, {"formula": "ZnF2", "space_group": "P4_2/mnm", "share_of_atoms": 0.15, "formation_energy_eV_per_atom": -2.591, "structure_is_from": "the Materials Project"}], "energy_above_that_mixture_meV_per_atom": 10}, "structure": {"cell": {"a": 6.266, "c": 5.276}, "sites": [["Cs", "2c", "1/3", "2/3", 0.25], ["Zn", "2a", 0, 0, 0], ["F", "6h", 0.8568, 0.7136, 0.25]], "relaxed_in": "r²SCAN", "before_relaxation": {"source": "a calculated one, made by putting other elements into a structure from the Materials Project or the Crystallography Open Database and relaxing it with the learned potential PET-OMat", "space_group": "P6_3/mmc", "cell": {"a": 6.401, "c": 5.406}, "sites": [["Cs", "2c", "1/3", "2/3", 0.25], ["Zn", "2a", 0, 0, 0], ["F", "6h", 0.8575, 0.715, 0.25]]}}, "notes_on_the_results": {"notes": ["Through its 6 F, Zn shares faces with 2 Zn. That count leaves out Cs.", "The crystal lies 18 meV per atom above another structure of this formula, one from our own calculations in space group R-3m. That structure has a formation energy of −2.793 eV per atom and 16.5 Å³ per atom, and is listed with 15 atoms in its primitive cell. On its own mesh of k-points, that structure's gap is 5.4 eV in r²SCAN.", "No moments survive from a start with parallel spins.", "The band gap is direct, at Γ."]}, "run_times": {"relaxation_and_ground_state": ["r²SCAN single point, 2 runs (10 atoms): 11 s (80 k-points, spin-polarised) and 12 s (252 k-points) on 4 vCPUs (Intel Xeon).", "r²SCAN relaxation (10 atoms, 80 k-points, 4 steps): 13 s on 4 vCPUs (Intel Xeon).", "r²SCAN single point with band energies, 2 runs (10 atoms, 80 k-points): 10 s (bands at 3 k-points) and 15 s (bands at 60 k-points) on 4 vCPUs (Intel Xeon).", "Together these used 4.1 vCPU-minutes."]}}